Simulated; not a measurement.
{"formula": "LaAgOS", "space_group": "P4bm", "property": "relaxed structure and formation energy", "method": {"name": "r²SCAN", "program": "dft", "known_error": "On compounds other than oxides and halides in our tests, it missed measured formation enthalpies by 0.06 eV per atom and volumes by 1.6% on average. Its competing phases and elements may have used one too. Put on one zero, their energies agreed within 0.13 meV per atom in nine of ten, but about one magnetic run in fifty ended in another state."}, "notes": ["The hull is built from a list of measured and predicted phases of these elements, in the same method. Most of those were relaxed by a learned potential and then loosely by DFT, which in a few left the potential's cell as it was.", "In our tests the cohesive energies of 22 transition metals missed by 0.4 eV per atom on average, and a compound carries its elements' errors in proportion.", "A label such as La1 counts that element's sites, in the structure's order.", "r²SCAN puts Cu's and Ag's filled d levels too high, so such a compound's gap is typically 0.6 to 1.1 eV too narrow, and can close."], "structure": {"cell": {"a": 5.73, "c": 9.263}, "sites": [["Ag", "4c", 0.1933, 0.6933, 0], ["La", "2a", 0, 0, 0.3728], ["La", "2b", 0.5, 0, 0.6405], ["O", "4c", 0.2496, 0.7496, 0.5097], ["S", "2a", 0, 0, 0.8203], ["S", "2b", 0.5, 0, 0.2116]], "relaxed_in": "r²SCAN", "before_relaxation": {"source": "a calculated one from the Open Quantum Materials Database", "space_group": "Pba2", "cell": {"a": 5.751, "b": 5.755, "c": 9.077}, "sites": [["Ag", "4c", 0.2296, 0.2192, 0], ["La", "2a", 0, 0, 0.3625], ["La", "2b", 0, 0.5, 0.634], ["O", "4c", 0.2497, 0.2496, 0.4973], ["S", "2a", 0, 0, 0.8005], ["S", "2b", 0, 0.5, 0.1907]]}}, "values": {"formation_energy_eV_per_atom": -2.227, "energy_above_hull_meV_per_atom": 0, "cohesive_energy_eV_per_atom": 5.38, "band_gap_eV": 2.11, "gap_is_direct": true, "least_direct_gap_eV": 2.11, "density_g_per_cm3": 6.44, "volume_Å3_per_atom": 19.01, "magnetic_order": "none", "dimensions_of_bonding": 3, "is_polar": true, "nearest_neighbours_Å": {"La–O": 2.36, "Ag–S": 2.51}, "neighbours": {"Ag": "4 S (1 at 2.51, 2 at 2.66 and 1 at 3.17 Å) and 5 Ag (4 at 2.94 and 1 at 3.13 Å)", "La1": "4 O at 2.39 Å and 4 S at 3.23 Å", "La2": "4 O at 2.36 Å and 4 S at 3.31 Å [1 more S at 3.97 Å]", "O": "4 La (2 at 2.36 and 2 at 2.39 Å)", "S1": "4 Ag at 2.66 Å and 4 La at 3.31 Å", "S2": "4 Ag (2 at 2.51 and 2 at 3.17 Å, the nearest two 77° apart) and 4 La at 3.23 Å"}, "shortest_distances_of_other_pairs_Å": {"Ag–La": 3.68, "La–La": 3.79}, "lowest_mixture_of_other_formulas": [{"formula": "La2O2S", "space_group": "P-3m1", "share_of_atoms": 0.625, "formation_energy_eV_per_atom": -3.46, "structure_is_from": "the Materials Project"}, {"formula": "Ag2S", "space_group": "Cmcm", "share_of_atoms": 0.375, "formation_energy_eV_per_atom": -0.125, "structure_is_from": "the Materials Project"}], "energy_above_that_mixture_meV_per_atom": -18}, "measured": ["Measured on LaOAgS (P4/nmm): density 6.3 g/cm³ (directly measured, not from X-ray cell, measured density).", "Measured on LaAgSO (P4/nmm): volume 18.74 Å³/atom (diffraction).", "Measured on LaAgSO (P4/nmm): volume 18.53 Å³/atom (diffraction)."], "notes_on_the_results": {"notes": ["DFT reaches this structure both by itself and after a learned potential has taken the relaxation's first steps. No distortion of lower symmetry was looked for, except any that an order of spins or orbitals brings, so the crystal may be unstable against one.", "The crystal's relaxation began in space group Pba2 with 16 atoms in the primitive cell, and ended within 0.03 Å of the higher symmetry of space group P4bm.", "Through its 4 S, Ag shares edges with 4 Ag and 4 La, and corners with 4 Ag (Ag–S–Ag 77 to 103°) and 8 La. Through its 4 O and 4 S, each La shares faces with 4 La, edges with 4 Ag and 4 La, and corners with 8 Ag and 4 La.", "The formation energy is relative to fcc Ag, double hcp La, O₂ molecules and orthorhombic S₈.", "Another structure of this formula, a measured one (COD 1509432) in space group P4/nmm, lies 2 meV per atom above the crystal, which counts as a tie, and has nearly the same volume.", "No moments survive from a start with parallel spins.", "The band gap is direct, at Γ."]}, "run_times": {"relaxation_and_ground_state": ["The learned potential PET-MAD, first guess at the structure, which DFT may not use (16 atoms): 17 s on 4 vCPUs (AMD EPYC).", "r²SCAN single point, 2 runs (16 atoms, 36 k-points, spin-polarised): 38 s each on 4 vCPUs (AMD EPYC).", "r²SCAN relaxation, 2 runs (16 atoms, 7 steps): 36 s (24 k-points) and 40 s (36 k-points) on 4 vCPUs (AMD EPYC).", "r²SCAN relaxation (16 atoms, 120 k-points, 2 steps): 16 s on 16 vCPUs (AMD EPYC).", "r²SCAN single point with band energies (16 atoms, 36 k-points, bands at 72 k-points): 22 s on 16 vCPUs (AMD EPYC).", "r²SCAN single point with band energies (16 atoms, 36 k-points, bands at 4 k-points): 18 s on 4 vCPUs (AMD EPYC).", "Together these used 23 vCPU-minutes."]}}